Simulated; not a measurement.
{"material": "amorphous Zr₀.₈Nb₀.₂O₂.₁ on GaN", "family": "amorphous insulators on GaN and silicon carbide", "design": {"channel": "GaN", "host": "Zr", "guest": "Nb", "share": 0.2, "nitrogen": 0}, "what": "one cell of amorphous Zr₀.₈Nb₀.₂O₂.₁", "formula": "Nb6Zr24O63", "method": "Quenched from the melt with the learned potential PET-MAD, which also gave the vibrations, and relaxed with its cell in r²SCAN (our DFT code). The gap with vibrations is from one snapshot, so its difference from the gap at rest is noisy. A gap is at Γ. It passes over one filled level for every 20 anions, and up to as many empty ones that are spread over fewer than ten atoms. The optical permittivity is from r²SCAN in VASP.", "check_against_measurements": {"summary": "Barriers for holes were compared with 18 photoemission values from three groups, mostly of simple oxides on GaN. A change of insulator within one group's values was 0.63 eV off, against 1.03 eV for predicting no change, but among the metal oxides alone it was hardly better than predicting no change. Barriers for electrons failed the same check (1.6 eV off, no better than no change), and oxynitrides, the interface's own dipole and the other properties are unchecked.", "properties": {"barrier for holes": {"bar": "missed, with an error in a change of 0.63 eV, where 0.5 was allowed and predicting no change gives 1.03", "least_change_taken_as_resolved": "0.65 eV"}}, "failed": {"barrier for electrons": "an error in a change of 1.63 eV, against a bar of 0.50 and 1.60 for predicting no change"}}, "known_limit": "Against 12 measured cases on GaN and SiC, ten of this method's conduction edges were within about 0.8 eV, as often high as low. MgO's was about 3 eV too low, and that of an oxide of Al and Ti 1.5 eV too high. So a change in the barrier for electrons between insulators was no better than predicting none.", "caveats": ["By our own rule, a cell is partly crystallised if its cations' strongest Bragg peak is over half a perfect crystal's. Glassy ones have 0.15 to 0.4 of it, and some lie between.", "The hybrid's gaps of these glasses can miss those of real films by about 2 eV either way. Silica's is 9.9 eV against a measured 8.9 (Afanas'ev and Stesmans, 2000), and MgO's barriers on GaN are 2.3 eV for holes and 0.1 for electrons, against a measured 1.2 and 2.8 (Supardan and colleagues, 2019)."], "quench_ps": 13.8, "partly_crystallised": false, "density_g_cm3": 4.685, "optical_permittivity_zz": 4.221, "gap_ev": {"r2scan": 4.029, "hse06": 5.116, "dielectric_dependent_pbe0": 5.763, "dielectric_dependent_pbe0_with_vibrations": 5.489}, "cations": {"Nb": {"anions_around": 5.667, "median_bond_angstrom": 1.979}, "Zr": {"anions_around": 6.25, "median_bond_angstrom": 2.12}}, "largest_force_left_ev_angstrom": 0.049, "structure_from_learned_potential": {"lattice_angstrom": [[11.002, 0.0, 0.0], [0.0, 11.002, 0.0], [0.0, 0.0, 11.002]], "sites_fractional": [["O", 0.294, 0.8747, 0.4985], ["Nb", 0.0068, 0.8712, 0.1566], ["O", 0.6601, 0.4248, 0.0026], ["O", 0.113, 0.9109, 0.2833], ["O", 0.7941, 0.1447, 0.8898], ["O", 0.9481, 0.0009, 0.4435], ["O", 0.9475, 0.5466, 0.3532], ["O", 0.9078, 0.5855, 0.8187], ["Zr", 0.917, 0.4515, 0.6572], ["Zr", 0.4027, 0.2389, 0.7235], ["Zr", 0.5279, 0.5459, 0.9087], ["Zr", 0.8619, 0.7, 0.4076], ["O", 0.5944, 0.5944, 0.5143], ["O", 0.9879, 0.3267, 0.7545], ["O", 0.833, 0.6351, 0.5941], ["Zr", 0.8584, 0.3686, 0.3724], ["Zr", 0.0872, 0.39, 0.1132], ["Nb", 0.1297, 0.4828, 0.3966], ["O", 0.5435, 0.5349, 0.1565], ["O", 0.7417, 0.3799, 0.7498], ["O", 0.3761, 0.0161, 0.7087], ["O", 0.7173, 0.64, 0.2836], ["O", 0.5126, 0.3771, 0.8232], ["Nb", 0.6265, 0.451, 0.6377], ["O", 0.441, 0.2243, 0.2242], ["Zr", 0.6739, 0.7542, 0.6456], ["Zr", 0.6635, 0.2647, 0.8943], ["Zr", 0.736, 0.8268, 0.9376], ["O", 0.7607, 0.4125, 0.5249], ["O", 0.8967, 0.9104, 0.9943], ["O", 0.1467, 0.0073, 0.0063], ["O", 0.6216, 0.2002, 0.0785], ["Zr", 0.7475, 0.5628, 0.1084], ["Zr", 0.5694, 0.3513, 0.1782], ["O", 0.0258, 0.2433, 0.0095], ["Zr", 0.114, 0.9189, 0.4807], ["O", 0.9312, 0.4935, 0.0797], ["O", 0.9596, 0.0535, 0.1601], ["Zr", 0.3659, 0.71, 0.5127], ["O", 0.1649, 0.5019, 0.2308], ["O", 0.7408, 0.4008, 0.2312], ["O", 0.2124, 0.6145, 0.4515], ["O", 0.1638, 0.0991, 0.4388], ["O", 0.1971, 0.1534, 0.2194], ["Zr", 0.7598, 0.0159, 0.4324], ["O", 0.0032, 0.3867, 0.5015], ["O", 0.602, 0.8525, 0.7993], ["O", 0.0092, 0.7643, 0.4986], ["O", 0.0724, 0.5632, 0.657], ["O", 0.8404, 0.1877, 0.3792], ["Zr", 0.3187, 0.194, 0.3736], ["O", 0.5128, 0.8186, 0.5707], ["Zr", 0.4814, 0.9669, 0.878], ["Zr", 0.231, 0.5598, 0.7841], ["O", 0.8228, 0.8083, 0.7618], ["O", 0.0559, 0.0999, 0.8128], ["O", 0.3573, 0.5758, 0.916], ["O", 0.104, 0.89, 0.6722], ["O", 0.2444, 0.3032, 0.0303], ["O", 0.1081, 0.7046, 0.8392], ["O", 0.3283, 0.8758, 0.8892], ["Nb", 0.2525, 0.1308, 0.0603], ["Zr", 0.1279, 0.2804, 0.8496], ["O", 0.3454, 0.6249, 0.6669], ["O", 0.3996, 0.046, 0.0514], ["Zr", 0.9852, 0.729, 0.689], ["Nb", 0.5594, 0.576, 0.3372], ["Zr", 0.9454, 0.0845, 0.9592], ["O", 0.3792, 0.1734, 0.5462], ["Zr", 0.2067, 0.9749, 0.8045], ["O", 0.0747, 0.7371, 0.0756], ["O", 0.5232, 0.4132, 0.353], ["O", 0.2626, 0.3685, 0.7488], ["Zr", 0.5437, 0.058, 0.1771], ["O", 0.6101, 0.9425, 0.0225], ["O", 0.4347, 0.0336, 0.3491], ["Zr", 0.4558, 0.9951, 0.5321], ["O", 0.6363, 0.6742, 0.9897], ["O", 0.8921, 0.8084, 0.2573], ["O", 0.6815, 0.0036, 0.2745], ["O", 0.0115, 0.3112, 0.268], ["O", 0.5349, 0.1464, 0.8272], ["Nb", 0.9984, 0.619, 0.9597], ["O", 0.7503, 0.8335, 0.4902], ["O", 0.2765, 0.1518, 0.8577], ["Zr", 0.0182, 0.1264, 0.3162], ["O", 0.8482, 0.694, 0.0253], ["O", 0.6053, 0.5977, 0.7442], ["O", 0.4324, 0.6814, 0.3411], ["O", 0.2426, 0.3564, 0.4132], ["O", 0.1119, 0.4772, 0.9342], ["O", 0.6274, 0.0536, 0.5459], ["O", 0.5061, 0.3499, 0.5997]]}, "structure_after_r2scan": {"lattice_angstrom": [[10.985, -0.043, 0.155], [-0.043, 11.188, 0.017], [0.155, 0.017, 10.831]], "sites_fractional": [["O", 0.2917, 0.873, 0.4925], ["Nb", 0.0056, 0.878, 0.1551], ["O", 0.6606, 0.4211, 0.0005], ["O", 0.1103, 0.9226, 0.2808], ["O", 0.7925, 0.1443, 0.8829], ["O", 0.9486, 0.0045, 0.4512], ["O", 0.9523, 0.5445, 0.3553], ["O", 0.9091, 0.588, 0.8236], ["Zr", 0.9163, 0.4533, 0.6585], ["Zr", 0.4059, 0.2501, 0.7219], ["Zr", 0.5262, 0.545, 0.9183], ["Zr", 0.8645, 0.6947, 0.4079], ["O", 0.5994, 0.5915, 0.5146], ["O", 0.988, 0.33, 0.7551], ["O", 0.8333, 0.6346, 0.596], ["Zr", 0.8588, 0.3637, 0.374], ["Zr", 0.0852, 0.3911, 0.1093], ["Nb", 0.1315, 0.4788, 0.3967], ["O", 0.547, 0.5328, 0.153], ["O", 0.7434, 0.3809, 0.7514], ["O", 0.3734, 0.9939, 0.708], ["O", 0.7217, 0.6371, 0.2809], ["O", 0.5163, 0.3824, 0.8167], ["Nb", 0.6246, 0.4525, 0.6431], ["O", 0.4438, 0.2249, 0.2275], ["Zr", 0.6704, 0.7529, 0.6459], ["Zr", 0.6638, 0.2626, 0.8909], ["Zr", 0.7357, 0.8267, 0.9387], ["O", 0.7624, 0.4161, 0.5268], ["O", 0.894, 0.9146, 0.9954], ["O", 0.1422, 0.0123, 0.0091], ["O", 0.6252, 0.201, 0.0778], ["Zr", 0.749, 0.5617, 0.1062], ["Zr", 0.5728, 0.3504, 0.1795], ["O", 0.0168, 0.2479, 0.0062], ["Zr", 0.1126, 0.9208, 0.4822], ["O", 0.9312, 0.4971, 0.083], ["O", 0.9547, 0.0571, 0.1633], ["Zr", 0.3619, 0.7115, 0.5082], ["O", 0.1702, 0.4948, 0.2271], ["O", 0.7408, 0.4009, 0.2348], ["O", 0.2143, 0.6095, 0.4484], ["O", 0.1648, 0.0988, 0.4435], ["O", 0.1999, 0.1564, 0.2201], ["Zr", 0.7615, 0.011, 0.4318], ["O", 0.002, 0.383, 0.5023], ["O", 0.6007, 0.8519, 0.7989], ["O", 0.0106, 0.7656, 0.4963], ["O", 0.0725, 0.5628, 0.6537], ["O", 0.8398, 0.186, 0.3828], ["Zr", 0.3197, 0.1938, 0.3785], ["O", 0.5121, 0.8149, 0.5641], ["Zr", 0.4795, 0.9673, 0.8762], ["Zr", 0.2296, 0.5573, 0.783], ["O", 0.8225, 0.8051, 0.7629], ["O", 0.0545, 0.0993, 0.8122], ["O", 0.3552, 0.5703, 0.9161], ["O", 0.1019, 0.8882, 0.6751], ["O", 0.2387, 0.301, 0.0223], ["O", 0.1117, 0.7039, 0.8368], ["O", 0.3251, 0.8815, 0.9036], ["Nb", 0.2525, 0.1326, 0.057], ["Zr", 0.1249, 0.2752, 0.8438], ["O", 0.346, 0.6273, 0.6654], ["O", 0.4022, 0.057, 0.0484], ["Zr", 0.9854, 0.7274, 0.6886], ["Nb", 0.5618, 0.5729, 0.3383], ["Zr", 0.9395, 0.0885, 0.9612], ["O", 0.3819, 0.1689, 0.5526], ["Zr", 0.2063, 0.9711, 0.8067], ["O", 0.0748, 0.7457, 0.0734], ["O", 0.5176, 0.4149, 0.3535], ["O", 0.2626, 0.3696, 0.7468], ["Zr", 0.5451, 0.0587, 0.1775], ["O", 0.6069, 0.943, 0.0226], ["O", 0.4336, 0.0332, 0.348], ["Zr", 0.4549, 0.9896, 0.5318], ["O", 0.6395, 0.6731, 0.9869], ["O", 0.8931, 0.8136, 0.2623], ["O", 0.6831, 0.0064, 0.2729], ["O", 0.0125, 0.309, 0.2675], ["O", 0.5308, 0.1501, 0.8232], ["Nb", 0.0007, 0.6237, 0.9632], ["O", 0.7523, 0.8298, 0.4895], ["O", 0.276, 0.1491, 0.85], ["Zr", 0.0201, 0.1267, 0.3189], ["O", 0.8501, 0.6982, 0.031], ["O", 0.6039, 0.5974, 0.7484], ["O", 0.4378, 0.6788, 0.3386], ["O", 0.2417, 0.3525, 0.4162], ["O", 0.1114, 0.4816, 0.9344], ["O", 0.6268, 0.0461, 0.548], ["O", 0.5072, 0.3539, 0.5914]]}, "run_times": ["r²SCAN and HSE06 on the channel's crystal in our DFT code (4 atoms): 11 s on 16 vCPUs (Intel Xeon).", "melt, quench and vibrations of the glass with PET-MAD, 6 runs (93 atoms): 754 to 887 s each on 4 vCPUs (Intel Xeon).", "r²SCAN relaxation of the glass in our DFT code, 6 runs (93 atoms): 118 to 529 s each on 16 vCPUs (AMD EPYC, Intel Xeon).", "levels of the glass in our DFT code, once with HSE06 and twice with dielectric-dependent PBE0, 6 runs (93 atoms): 171 to 803 s each on 16 vCPUs (AMD EPYC, Intel Xeon).", "melt and quench of the insulator on the channel with PET-MAD, 10 runs (270 atoms): 630 to 1,645 s each on 16 vCPUs (AMD EPYC, Intel Xeon).", "r²SCAN relaxation of the stack in our DFT code, 10 runs (360 atoms): 341 to 605 s each on 16 vCPUs (AMD EPYC, Intel Xeon)."]}